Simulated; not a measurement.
{"formula": "Ta4FeAs", "space_group": "P4/mcc", "property": "magnetocrystalline anisotropy and orbital moments", "method": {"name": "r²SCAN with spin–orbit coupling, in the projected form, by second variation, summed by tetrahedra", "program": "dft", "known_error": "On 20 ferromagnetic metals in our tests, given their measured structures and orders, it had the measured easy direction for 16 and the anisotropy constant within a factor of two for 10, but another order can reverse its sign. r²SCAN has no unique form for spins that can tilt. On 60 random magnets with small cells, in the DFT code but with smearing, older PAW data and coarser k-meshes, the spin–orbit part in its multicollinear form, which we trust less, differed from the projected form's by a median of 21%, and had the other sign for 6. In the projected form, second variation came within 10% of self-consistent runs for 56 of the 58 of those that had both."}, "notes": ["With so heavy an element, second variation can be a third off a self-consistent result.", "The anisotropy is for 0 K, and includes the dipolar energy. We haven't tested the orbital moments against measurements.", "The remaining notes are on the crystal's structure and ground state.", "r²SCAN puts the magnetic metals Cr, Fe and Co too low in energy beside many of their compounds, so one that has been made can seem unstable, most of all where that element is among its competing phases."], "caution": "The crystal's structure or ground state is in some doubt; see the notes after the results.", "structure": {"cell": {"a": 6.152, "c": 5.155}, "sites": [["Ta", "8m", 0.1471, 0.3254, 0], ["Fe", "2a", 0, 0, 0.25], ["As", "2c", 0.5, 0.5, 0.25]], "relaxed_in": "r²SCAN", "starting_structure": "a calculated one, made by putting other elements into a structure from the Materials Project or the Crystallography Open Database and relaxing it with the learned potential PET-OMat"}, "values": {"anisotropy_constant_MJ_per_m3": 0.13, "anisotropy_energy_meV_per_magnetic_atom": 0.079, "easy_axis": "c", "direction_is_clear_of_the_k_point_error": true, "orbital_moments_μB": {"spins along c": {"Fe": 0.02}, "spins along [110]": {"Fe": 0.017}}}, "ground_state": {"method": "r²SCAN", "program": "dft", "energy_above_hull_meV_per_atom": 79, "magnetic_order": "ferromagnetic", "kind_of_order_is_decided_in_this_method": false}, "notes_on_the_results": {"notes": ["Spin–orbit coupling is added to the collinear state by second variation. In r²SCAN the spin moments within atomic spheres are Fe 0.20 μB.", "The easy axis is c. Spins at right angles to it, along [110], cost 0.079 meV per magnetic atom more, so K = 0.129 MJ/m³, to within about 0.060 from the k-points and how they are summed.", "In meV per magnetic atom, the energy along [110] less that along c is made of +0.151 from spin–orbit coupling in second variation with smearing, −0.073 from removing the smearing and +0.000 from the dipolar fields between the atoms (without a sample's shape). Half the change in each element's spin–orbit energy is Ta +0.078, Fe −0.018, As −0.001. That splits what two elements cause together equally between them, and would add up to the first part if second order were exact. Here the shares add up to +0.060, which is far from it, so they are at best a rough guide to which element causes the anisotropy.", "Orbital moments are means over a site's atoms, projected on orthogonalised (Löwdin) atomic orbitals, in second variation, and positive where parallel to the atom's spin.", "The dipolar part is summed over the spin density of the run without spin–orbit coupling. It leaves out each atom's field on itself, taking an atom to be all the points that lie nearest to it.", "In its projected form, r²SCAN sees the spin density only along the direction that is being tested, so a tilt of the spins away from that direction has no exchange field.", "By the DFT code's own check, second variation's spin–orbit part may be off even in sign, through terms of higher order in the coupling or too coarse a k-mesh.", "The finest k-mesh has 2,000 points. The directions' energies are summed on it by tetrahedra, which have no smearing but converge more slowly with the k-mesh. The density, the spin and orbital moments and the elements' shares have a Gaussian smearing of 0.1 eV. The PAW data and the cutoff, of 561 eV, are the defaults of the DFT code.", "The remaining notes are on the crystal's structure and ground state.", "The magnetic order is undecided, since the lowest states are too close to rank with confidence. DFT often gives a metal weak moments that the real one lacks, so this one's may not be real."]}, "run_times": {"this_property": ["r²SCAN single point (12 atoms, 250 k-points, spin-polarised): 3.2 min on 4 vCPUs (Intel Xeon).", "NumPy and SciPy, dipolar sum over the spin density: 17 s on 4 vCPUs (Intel Xeon).", "r²SCAN single point with force-theorem magnetic anisotropy, continued from the converged state (12 atoms, 250 k-points, 2,000-point k-mesh for the non-self-consistent bands, spin-polarised): 31 min on 4 vCPUs (Intel Xeon).", "Together these used 2.3 vCPU-hours."]}}